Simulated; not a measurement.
{"property": "capture of carriers at a defect's level", "host": "hafnon, HfSiO₄", "formula": "HfSiO4", "space_group": "I4_1/amd", "defect": "Sn on a site of Hf", "symbol": "Sn_Hf", "level": "(0/-1)", "series": ["Capture at the levels of Sn_Hf in hafnon, HfSiO₄", "Capture at the (0/-1) level of Sn_Hf in hafnon, HfSiO₄, alone and with a neighbouring defect", "Capture at the (0/-1) level of defects on a site of Hf in hafnon, HfSiO₄", "Capture at the (0/-1) level of Sn on a cation's site, in several hosts"], "method": "Every value is calculated by DFT, and not measured, in our plane-wave PAW DFT code. Each is under its method's name: the screened hybrid HSE06; DD-r²SCAN, which is r²SCAN with a share of 1/ε∞ = 0.269 of unscreened exact exchange; the middle-range hybrid HISS; or plain r²SCAN, whose gap is too narrow. The cell has 180 sites, on r²SCAN's lattice, with one mean-value k-point and smooth cutoffs centred on 510 eV (HSE06 and HISS) and 540 eV (DD-r²SCAN and r²SCAN). Each charge's start came from a search of many sites, shapes and spins in r²SCAN and HSE06. HSE06 relaxed those starts. To find two states that a downhill path joins, one charge's structure is then given the other charge and relaxed. Each method relaxed both states at those spins, and followed each along the line through the minima, with closed shells kept unpolarised. Lower electronic states were searched for at both minima's structures, and not at the other points. The points take a looser SCF tolerance than the default, which moved a test's energy by under 0.2 meV. Where the carrier leaves its orbital on the defect, the difference of the two curves is extended as a straight line. Levels have Kumagai and Oba's correction (Phys. Rev. B 89, 195205), and count from that method's own band edges. The ions beyond the cell are added, as a second vibration that a point charge displaces, to the relaxation energies, Huang–Rhys factors, light, barriers and cross-sections. Cross-sections follow Alkauskas, Yan and Van de Walle (Phys. Rev. B 90, 075202), on each method's anharmonic curves. All take HSE06's electron–phonon coupling with the bands within 26 meV of the edge, uncorrected for the cell's charge, and a point charge's Sommerfeld factor at HSE06's harmonic mean mass. That analysis is by our own code. There is no spin–orbit coupling, dispersion term, vibrational entropy or narrowing of the gap by vibrations.", "lab_check": {"result": "This kind missed most of the marks that were set before it was compared with measurements. Only its levels passed. The figures are HSE06's, mostly for Si, Ge and GaN, and no gate oxide or silicon nitride was checked.", "levels": "Passed in HSE06 and DD-r²SCAN, and missed in the other two. 55 of 57 were found, and missed by 0.13 eV on average (10% of the gap), and by up to 0.67. DD-r²SCAN's missed by 0.13, HISS's by 0.18 and r²SCAN's by 0.28. Differences within a host missed by 0.14 eV, which is 90% of their mean size, though those over 0.2 eV had the right sign in 93% of pairs. The only three in oxides (Ga₂O₃ and ZnO) were all about 0.4 eV too shallow (34 to 71% of their depth). HSE06's gaps of GaN and AlN are 8% too narrow, and the other hybrids' 5 to 16% too wide. Oxides' gaps may be further off.", "relaxation_energies": "Missed. 20 were too large by 0.17 eV on average (53% of the measured mean), as an offset and not a factor, and the other hybrids' were larger still. In GaN about 0.07 eV of that comes from how the measured ones are defined. Changes within a host were good to 28%, and those over 0.1 eV had the right sign in 96% of pairs. Ten phonon energies were 37% too low, largely as they leave out the ions beyond the cell.", "light": "Missed. All 16 energies were too low, by 0.45 eV on average (17%; DD-r²SCAN's missed by 12% and HISS's by 11%) and by up to 1.3 in ZnO, though changes over 0.2 eV within a host all had the right sign. Ten widths in GaN were within 11% on average, but their order was unreliable.", "cross_sections": "Missed badly. 30 of 44 got a value. The 16 that release under three times their relaxation energy were off by a median factor of 10, and by up to 10⁵. The other 14 were off by a median factor of about 6,000, and by up to 10¹⁰ or more, nearly all too low, as were all 7 at attractive centres.", "barriers": "Missed. The cross-sections' own had a value for only 11, which missed by 0.02 eV on average, or as much as their size. Of the 16 classical barriers on the curves, 8 were under 0.1 eV, and the rest were 0.12 to 2.3 eV. So a high barrier or a small cross-section here doesn't show that the real capture is slow."}, "known_error": "A random sample, of 69 levels of 25 defects, was repeated in HSE06 in a cell about twice as large, at one k-point. In gaps over 2 eV the levels moved by 0.3% of the gap on average, the relaxation energies by 1.5% of their mean and the barriers by 5% of theirs. In narrower gaps those were 1.3%, 7% and 27%, the last mostly in a few cases. Cross-sections typically moved under twofold, but at worst by over 10⁵ (in Ge). By the later, fuller set of those repeats, about one in nine distances between the minima, and one in seven Huang–Rhys factors, moved by 10% or more. Searching 26 crossings in all coordinates changed their barriers by about 20% of their mean, and lowered 5 by over 0.1 eV. In a small cell, VASP's HSE06 repeated 172 sums of the two relaxation energies to 0.3% of their mean in the wider gaps, and to 0.5% in the narrower. In one more it ended in another electronic state, and was 55% higher. A barrier that rests on an extended curve is rough. Searching 47 defects again, with three times the random moves, found a state that was over 0.1 eV lower at 5 of their 154 stable charges (3%), all in oxides.", "definitions": "Q is the mass-weighted distance along the straight line from the higher charge's minimum (x = 0) to the lower's (x = 1). A charge's relaxation energy is its energy at the other's structure above its own minimum. Its phonon energy is from the cell's curvature along Q about that minimum, and its Huang–Rhys factor counts the phonons in its relaxation. A barrier on the curves is the least classical energy at which the two states meet, with the carrier at its band's edge. Tunnelling or a crossing off the line can make a real activation energy far lower, and a repulsive centre's field adds to it. Marcus's is (released − λ)²/4λ, for the mean relaxation energy λ, where the two are within twofold. A capture is inverted if it releases more than the final charge's relaxation energy. Light's energies are vertical ones, between the level and that band's edge. They're given where they lie in the gap and both charges keep the carrier on the defect, and don't show that it glows. A width is at half height, for a Gaussian. It takes one vibration along the line for all those in the cell, and so is narrower than they would give wherever soft and stiff ones both take part. A cross-section is for direct capture by many phonons alone, into one final structure, and is the coefficient over √(3kT/m), with the density-of-states mass. It leaves out capture through excited or hydrogen-like states, other vibrations, Auger capture and light, so a real one can be far larger. The carrier is taken to be in its band, though many oxides trap holes by themselves. A host's atom between the sites, with an empty site beside it, has sometimes just swung aside by about 1 Å, with its bonds whole. A small v is a vacancy.", "notes_with_values_in_HSE06_unless_they_name_another_method": ["Some of these results are doubtful; see the notes after them."], "band_gap_eV": {"HSE06": 7.24, "DD-r²SCAN": 8.59, "HISS": 8.21, "r²SCAN": 5.99}, "level_above_valence_band_eV": {"HSE06": 5.19, "DD-r²SCAN": 6.08, "HISS": 6.0, "r²SCAN": 4.42}, "distance_between_the_minima_u½Å": {"HSE06": 2.02, "DD-r²SCAN": 2.08, "HISS": 2.11, "r²SCAN": 1.97}, "longest_move_of_an_atom_Å": {"HSE06": 0.12, "DD-r²SCAN": 0.13, "HISS": 0.13, "r²SCAN": 0.12}, "part_of_each_relaxation_energy_from_ions_beyond_the_cell_eV": 0.31, "states": [{"charge": 0, "net_spin_μB": 0, "relaxation_energy_eV": {"HSE06": 1.4, "DD-r²SCAN": 1.5, "HISS": 1.54, "r²SCAN": 1.32}, "phonon_energy_meV": {"HSE06": 50, "DD-r²SCAN": 51, "HISS": 51, "r²SCAN": 49}, "Huang_Rhys_factor": {"HSE06": 25.0, "DD-r²SCAN": 27.0, "HISS": 28.0, "r²SCAN": 24.0}}, {"charge": -1, "net_spin_μB": 1, "structure_in_HSE06": "One Sn lies on an 8-fold site of Hf, with 8 O at 2.21 to 2.40 Å.", "relaxation_energy_eV": {"HSE06": 1.42, "DD-r²SCAN": 1.53, "HISS": 1.58, "r²SCAN": 1.32}, "phonon_energy_meV": {"HSE06": 47, "DD-r²SCAN": 47, "HISS": 48, "r²SCAN": 46}, "Huang_Rhys_factor": {"HSE06": 27.0, "DD-r²SCAN": 29.0, "HISS": 30.0, "r²SCAN": 25.0}}], "electron_capture": {"reaction": "Sn_Hf(0) + e⁻ → Sn_Hf(-1)", "centre": "neutral", "energy_released_eV": {"HSE06": 2.05, "DD-r²SCAN": 2.5, "HISS": 2.21, "r²SCAN": 1.57}, "barrier_rests_on_an_extended_curve_in": "r²SCAN", "barrier_on_the_curves_eV": {"HSE06": 0.08, "HISS": 0.07, "r²SCAN": 0.01}, "Marcus's_barrier_eV": {"HSE06": 0.07, "DD-r²SCAN": 0.16, "HISS": 0.07, "r²SCAN": 0.01}, "emitted_light_eV": {"HSE06": 0.63, "DD-r²SCAN": 0.98, "HISS": 0.63, "r²SCAN": 0.26}, "its_width_at_0_K_eV": {"DD-r²SCAN": 0.7}, "absorbed_light_that_frees_the_carrier_eV": {"HSE06": 3.45, "DD-r²SCAN": 4.0, "HISS": 3.76, "r²SCAN": 2.89}, "direct_multiphonon_cross_section_at_300_K_cm²": {"HSE06": 4.1e-16, "DD-r²SCAN": 5.5e-17, "HISS": 4.7e-16, "r²SCAN": 1.6e-15}, "its_range_among_the_hybrids_in_decades": 0.9, "in_HSE06": {"coupling_eV_per_u½Å": 0.01, "coupling_taken_at": "Sn_Hf(-1)", "Sommerfeld_factor_at_300_K": 1.0, "coefficient_at_300_K_cm³_per_s": 1.9e-09, "cross_section_cm²": {"150 K": 4.5e-16, "450 K": 4.4e-16}, "its_activation_energy_near_300_K_eV": 0.0}}, "hole_capture": {"reaction": "Sn_Hf(-1) + h⁺ → Sn_Hf(0)", "centre": "attractive", "energy_released_eV": {"HSE06": 5.19, "DD-r²SCAN": 6.08, "HISS": 6.0, "r²SCAN": 4.42}, "barrier_on_the_curves_eV": {"HSE06": "over 2.5", "DD-r²SCAN": "over 2.5", "HISS": "over 2.5"}, "Marcus's_barrier_eV": {"HSE06": "over 2.5", "DD-r²SCAN": "over 2.5", "HISS": "over 2.5", "r²SCAN": 1.83}, "emitted_light_eV": {"HSE06": 3.79, "DD-r²SCAN": 4.58, "HISS": 4.45, "r²SCAN": 3.1}, "its_width_at_0_K_eV": {"HSE06": 0.65, "DD-r²SCAN": 0.67, "HISS": 0.68, "r²SCAN": 0.63}, "absorbed_light_that_frees_the_carrier_eV": {"HSE06": 6.62, "DD-r²SCAN": 7.61, "HISS": 7.57, "r²SCAN": 5.74}, "doubts_on_the_cross_section": "In HSE06 the capture releases over three times its relaxation energy, where one vibration gives far too little, and other routes usually take over. The coupling along the line is very weak, as it is where symmetry forbids it, so other vibrations, or a band just past the edge, may carry the capture. An attractive centre often captures much faster through its hydrogen-like states.", "direct_multiphonon_cross_section_at_300_K_cm²": {"HSE06": "under 1e-24", "DD-r²SCAN": "under 1e-24", "HISS": "under 1e-24", "r²SCAN": "under 1e-24"}, "in_HSE06": {"coupling_eV_per_u½Å": 0.0, "coupling_taken_at": "Sn_Hf(0)", "Sommerfeld_factor_at_300_K": 21.0}}, "agreement_between_methods": {"the_level_lies": {"in the gap's upper half": "HSE06, DD-r²SCAN, HISS and r²SCAN"}, "the_lower_barrier_on_the_curves_is": {"the electron's": "HSE06, DD-r²SCAN, HISS and r²SCAN"}, "the_electron's_capture_is": {"inverted": "HSE06, DD-r²SCAN, HISS and r²SCAN"}, "the_hole's_capture_is": {"inverted": "HSE06, DD-r²SCAN, HISS and r²SCAN"}, "range_of_λ_among_the_hybrids_as_percent_of_its_mean": 10}, "atoms_in_HSE06": {"orbital_that_takes_the_carrier": "By Löwdin's projections at x = 0.5 and one k-point, which can make like atoms differ, it has 54% on Sn1 (mostly s), 5% on O1 (mostly p), 5% on O2 (mostly p), 5% on O3 (mostly p) and 5% on O4 (mostly p), and 1% on the half of the atoms that is furthest from the defect.", "bonds_and_near_distances_that_change_most_Å_from_0_to_-1": ["O5–Sn1 2.280 → 2.395", "O6–Sn1 2.280 → 2.395", "O2–Sn1 2.091 → 2.205", "O1–Sn1 2.091 → 2.205", "O7–Sn1 2.280 → 2.395", "O3–Sn1 2.091 → 2.205"], "columns": "atom | place at x = 0, in Å from the defect's middle | move to x = 1, in Å | moments at x = 0 and 1, in μB | Bader charges likewise", "nearest_atoms": ["Sn1 | 0.00 0.00 0.00 | 0.00 0.00 0.00 | 0.00 0.44 | 2.73 2.17", "O1 | 0.00 2.05 -0.40 | 0.00 0.12 0.02 | 0.00 0.07 | -1.51 -1.53", "O2 | 0.00 -2.05 -0.40 | 0.00 -0.12 0.02 | 0.00 0.07 | -1.51 -1.53", "O3 | -2.05 0.00 0.40 | -0.12 0.00 -0.02 | 0.00 0.07 | -1.51 -1.53", "O4 | 2.05 0.00 0.40 | 0.12 0.00 -0.02 | 0.00 0.07 | -1.51 -1.53", "O5 | 1.22 0.00 -1.93 | 0.05 0.00 -0.10 | 0.00 0.04 | -1.53 -1.54", "O6 | -1.22 0.00 -1.93 | -0.05 0.00 -0.10 | 0.00 0.04 | -1.53 -1.54", "O7 | 0.00 -1.22 1.93 | 0.00 -0.05 0.10 | 0.00 0.04 | -1.53 -1.54", "O8 | 0.00 1.22 1.93 | 0.00 0.05 0.10 | 0.00 0.04 | -1.53 -1.54"]}, "curves_in_HSE06": {"columns": "x | Q in u½Å | the cell's energy in eV above its own minimum, of Sn_Hf(0) | of Sn_Hf(-1). Brackets mark a point that the curve leaves out, as one charge's electrons are changing their state there or before it, and a dash one that wasn't obtained.", "points": ["-1.36 | -2.76 | 2.619 | –", "-1.02 | -2.07 | 1.416 | –", "-0.69 | -1.39 | 0.614 | (2.739)", "-0.35 | -0.70 | 0.151 | 2.008", "0.00 | 0.00 | 0.000 | 1.118", "0.25 | 0.51 | 0.074 | 0.624", "0.50 | 1.01 | 0.288 | 0.274", "0.75 | 1.52 | 0.632 | 0.068", "1.00 | 2.02 | 1.096 | 0.000", "1.36 | 2.75 | 1.954 | 0.134", "1.76 | 3.56 | 3.162 | 0.591", "2.18 | 4.42 | 4.666 | 1.390", "2.64 | 5.33 | 6.522 | 2.588"]}, "host_crystal": {"primitive_cell_Å": ["3.2906 3.2906 2.9854", "-3.2906 -3.2906 2.9854", "3.2906 -3.2906 -2.9854"], "supercell_matrix": [[3, 1, 1], [-1, 0, 2], [-2, -3, -2]], "nearest_image_Å": 13.7, "means_over_directions_in_r²SCAN": {"optical_permittivity": 3.72, "static_permittivity": 11.6, "mean_longitudinal_optical_phonon_meV": 95}, "masses_of_one_band_and_valley_in_HSE06": {"electron": {"density_of_states": 6.1, "harmonic_mean": 2.6}, "hole": {"density_of_states": 3.6, "harmonic_mean": 2.3}}}, "notes_on_the_results": {"notes_with_values_in_HSE06_unless_they_name_another_method": ["Sn_Hf(-1) is never the lowest charge (a negative U), by at least 0.07 eV: 0 and -2 are equal at 5.12 eV from the valence band's edge."]}, "run_times": ["HSE06 relaxation and search for lower electronic states in our DFT code, 3 runs (180 atoms): 29 to 30 s each on one H100.", "HSE06 in our DFT code: both charges' relaxations, the points of both curves, and the searches for lower electronic states (180 atoms): 227 s on one H100.", "HSE06 relaxation of the perfect supercell, and band edges in the primitive cell, in our DFT code (180 atoms): 23 s on one H200.", "HSE06 electron–phonon couplings with the band edges in our DFT code (180 atoms): 271 s on one H100.", "DD-r²SCAN in our DFT code: both charges' relaxations, the points of both curves, and the searches for lower electronic states (180 atoms): 332 s on one H100.", "DD-r²SCAN relaxation of the perfect supercell, and band edges in the primitive cell, in our DFT code (180 atoms): 21 s on one H200.", "HISS in our DFT code: both charges' relaxations, the points of both curves, and the searches for lower electronic states (180 atoms): 278 s on one H100.", "HISS relaxation of the perfect supercell, and band edges in the primitive cell, in our DFT code (180 atoms): 57 s on one H200.", "r²SCAN in our DFT code: both charges' relaxations, the points of both curves, and the searches for lower electronic states (180 atoms): 1,013 s on 32 vCPUs (AMD EPYC 9755).", "r²SCAN relaxation of the perfect supercell, and band edges in the primitive cell, in our DFT code (180 atoms): 29 s on 32 vCPUs (AMD EPYC)."]}